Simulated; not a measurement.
{"material": "A free film of polar orthorhombic (Pca2₁) ZrO2 with (101) faces, 5 layers of cations thick, at its crystal's own lattice, bare", "series": ["A free film of polar orthorhombic (Pca2₁) ZrO2 with (101) faces, at its crystal's own lattice, bare. What changes is the thickness.", "A free film of a compound in the phase polar orthorhombic (Pca2₁) with (101) faces, 5 layers of cations thick, at its crystal's own lattice, bare. What changes is the compound.", "A free film of ZrO2 with faces that come from the fluorite cube's {110}, 5 layers of cations thick, at its crystal's own lattice, bare. What changes is the phase and its face."], "method": "Plane-wave PAW DFT in VASP 6.6.1, with static nuclei and a 600 eV cutoff, on a neutral periodic film of Zr10O20 with 14 Å of vacuum and a dipole correction. It was cut from the crystal's r²SCAN+rVV10 structure (indexed on a cell of 5.273, 5.062 and 5.085 Å at 90.0°, 90.0° and 90.0°), with a face of 5.062 × 7.325 Å at 90.0°. Energies are on a 2×1 k-mesh that is shifted off Γ. Levels are on a 2×2 one with Γ, which can miss a band's edge, and so are HSE06's energies, as differences from r²SCAN+rVV10's. One-shot HSE06 is HSE06's energy and levels on r²SCAN+rVV10's orbitals, without self-consistency. There is no vibrational energy, substrate or electrode. The learned potential PET-MAD, with an electrostatic term of ours, relaxed 474 arrangements of a face on 1 cut between the layers of cations, with the inside held, and then 21 whole films. It also relaxed 19 starts made from the forms that like films take at another thickness or strain, in a smaller cell or in a like compound. This film comes from such a start. With steps from PET-MAD, r²SCAN+rVV10 relaxed 8 structures, and this is the lowest that keeps the phase. The others ended +0.12, -0.26, -0.26, -0.26, -0.26, -0.26 and -0.26 eV from it. No larger cell was searched, and no other phase unless this film or a like one fell into it. Every atom was free, with no symmetry. The other functionals' values are single points on that structure and on its crystal's. By our own marks, a film keeps its phase if at most a twentieth of its middle layers' bonds break, as few are new, and as vectors they lie within 0.35 Å of the crystal's on average. A bond that moves by over 1.2 Å counts as broken.", "known_errors": ["r²SCAN+rVV10's bare surface energies, as means over Wulff shapes, against 17 measured on oxides, nearly all by calorimetry on powders: 28% off on average (our mark is 25%), and 7 are too large in size; the changes between them are 79% off (mark 50%), and 37 of 49 go the right way. This missed our marks. The measurements disagree too: monoclinic ZrO2 has 3.45 J/m² by its heat of solution (Radha et al., 2009), and 1.93 by that of adsorbing water (Drazin and Castro, 2015).", "r²SCAN+rVV10's shifts of the outer atoms, against 18 from diffraction on TiO2, Al2O3, MgO and ZnO: 64% off on average (our mark is 40%), and 12 are too large in size; 16 of 18 have the right sign. This missed our marks.", "The crystals' ionisation energies in HSE06, one-shot or self-consistent, against 9 from photoemission on oxides and GaN: 7% off on average (our mark is 10%), and 3 are too large in size; the changes between them are 71% off (mark 50%), and 24 of 27 go the right way. This missed our marks.", "A search with twice the effort, from another seed, found a lower form, by over 0.02 J/m², in 0 of 40 bare films that keep their phase. The largest gain was 0.00 J/m², or 0% of their mean surface energy.", "The records give the forms so found, but a film with no such start may have missed as much.", "In PBEsol, Quantum ESPRESSO's energies for each area differ from VASP's by 1.1% on average, in 82 of our bare films.", "On average over the 319 of our bare ZrO2 films that had both, one-shot HSE06 differs from self-consistent HSE06 by 0.2% in the energy for each area, +0.05 eV (+0.6%) in the ionisation energy and +0.12 eV (+2.4%) in the gap."], "doubts": ["Some of these results are doubtful; see the notes after them."], "thickness_at_the_crystal's_density_nm": 0.92, "r²SCAN+rVV10_phase": "Of the 39 bonds that its middle has as cut, it has broken 0, and it has made 1 new. As vectors they lie 0.32 Å from the crystal's. The coordination there is 6.7. So it keeps its phase. It is only metastable, as another film that was found lies 0.26 eV a cell (26 meV per cation) lower in r²SCAN+rVV10, at the same lattice. Of the 39 bonds that that one's middle has as cut, it has broken 5, and it has made 2 new. As vectors they lie 0.55 Å from the crystal's. The coordination there is 5.8. So it has left its phase, as it was cut. Of the compound's crystals that we calculated, each turned and strained to fit, the nearest to its middle is non-polar orthorhombic (Pbcn), with the atoms a root-mean-square 0.30 Å off, and the next is tetragonal (P4₂/nmc), at 0.32 Å. That is no close fit.", "energies": {"about": "The film's energy over that of its crystal, for the area of its two faces, so it's their mean.", "excess_energy_J_per_m2": {"r²SCAN+rVV10": 2.017, "r²SCAN": 1.786, "PBEsol": 1.673, "LDA": 1.905, "one-shot HSE06": 1.68, "HSE06": 1.678, "spread_as_percent_of_the_main_value": 17}, "the_compound's_usual_phase": "monoclinic (P2₁/c)", "the_film's_energy_over_that_phase's_crystal_meV_per_cation": {"r²SCAN+rVV10": 968.6, "r²SCAN": 876.7, "PBEsol": 826.6, "LDA": 922.1, "one-shot HSE06": 840.1, "HSE06": 839.3}, "its_own_crystal's_part_of_that_meV_per_cation": {"r²SCAN+rVV10": 34.8, "r²SCAN": 50.0, "PBEsol": 52.3, "LDA": 40.1, "one-shot HSE06": 62.4, "HSE06": 62.7}}, "r²SCAN+rVV10_stress": {"about": "The film's stress beyond its crystal's, as the mean of its two faces. It's positive where a face would shrink, and x is along the cell's first axis.", "excess_stress_N_per_m": {"xx": -1.55, "yy": 3.54, "xy": 0.11}}, "r²SCAN+rVV10_polarisation": {"the_crystal's_bound_charge_by_formal_charges": "0.91 e on each face of the cell (39 μC/cm²), positive on the bottom", "cations'_mean_shift_against_the_anions_along_x_y_and_the_normal_A": {"in_the_crystal": [0.0, -0.201, -0.208], "in_the_film's_middle": [0.054, -0.232, -0.051]}, "about_that_shift": "The film's is the crystal's, plus the mean change in each middle cation's offset from the centre of the 8 anions that are its nearest in the unstrained crystal. ", "that_shift_in_the_middle_along_the_crystal's_as_percent_of_it": 69}, "levels_eV": {"the_top's_vacuum_over_the_bottom's": {"r²SCAN+rVV10": 1.39, "r²SCAN": 1.39, "PBEsol": 1.28, "LDA": 1.29, "HSE06": 1.51}, "about_the_edges": "Against the vacuum beside each face. The film's own edges are its last filled and first empty levels, wherever in the film they lie. The crystal's edges are those of the bulk, placed by the mean potential at the middle layers' cations, so they leave out surface states and confinement.", "the_film's_own_edges": {"r²SCAN+rVV10": {"top": {"ionisation_energy": 6.62, "electron_affinity": 3.17}, "bottom": {"ionisation_energy": 5.22, "electron_affinity": 1.78}, "gap": 3.44}, "one-shot HSE06": {"top": {"ionisation_energy": 7.37, "electron_affinity": 2.74}, "bottom": {"ionisation_energy": 5.98, "electron_affinity": 1.35}, "gap": 4.63}, "HSE06": {"top": {"ionisation_energy": 7.32, "electron_affinity": 2.84}, "bottom": {"ionisation_energy": 5.81, "electron_affinity": 1.33}, "gap": 4.48}}, "the_crystal's_edges": {"r²SCAN+rVV10": {"top": {"ionisation_energy": 7.18, "electron_affinity": 2.8}, "bottom": {"ionisation_energy": 5.79, "electron_affinity": 1.4}, "gap": 4.38}, "one-shot HSE06": {"top": {"ionisation_energy": 7.92, "electron_affinity": 2.32}, "bottom": {"ionisation_energy": 6.53, "electron_affinity": 0.93}, "gap": 5.6}, "HSE06": {"top": {"ionisation_energy": 7.94, "electron_affinity": 2.44}, "bottom": {"ionisation_energy": 6.43, "electron_affinity": 0.92}, "gap": 5.5}}}, "r²SCAN+rVV10_structure": {"about": "Coordinations are Hoppe's effective ones, with their weighted bond lengths. An anion's charge is Bader's, with its hydrogens'. A face's anions are those down to 1.2 Å under its outer layer of cations.", "space_group_within_0.05_A": "P1", "its_cut_leaves_two_like_faces": false, "the_crystal": {"coordination": 6.8, "bond_A": 2.148, "bader_charge_e": 2.68, "anions": ["4 O on 3 cations at 2.12 Å, -1.33 e", "4 O on 4 cations at 2.19 Å, -1.35 e"]}, "layers_of_cations_from_the_top": {"coordination": [4.9, 6.5, 6.7, 6.7, 4.5], "bond_A": [2.071, 2.143, 2.139, 2.16, 2.04], "bader_charge_e": [2.6, 2.67, 2.67, 2.65, 2.58]}, "spacings_between_them_A": [1.713, 1.812, 1.719, 1.848], "their_changes_from_the_crystal's_percent": [-6.4, -1.0, -6.1, 1.0], "each_face's_anions_and_any_foreign_ones_inside": {"top": ["2 O on 2 cations at 2.00 Å, -1.25 e", "3 O on 3 cations at 2.15 Å, -1.31 e"], "bottom": ["2 O on 2 cations at 2.04 Å, -1.32 e", "2 O on 3 cations at 2.16 Å, -1.32 e"]}, "cell_A": [[5.062, 0.0, 0.0], [0.0, 7.325, 0.0], [0.0, 0.0, 22.9]], "fractional_positions": {"O": "0.1371 0.7581 0.6952; 0.4591 0.2350 0.6596; 0.9719 0.3705 0.6463; 0.5605 0.7801 0.6421; 0.9562 0.0072 0.6004; 0.0897 0.6503 0.5763; 0.5431 0.5112 0.5755; 0.4677 0.0198 0.5671; 0.0106 0.2726 0.5147; 0.5018 0.2790 0.4971; 0.4401 0.7708 0.4877; 0.9133 0.9072 0.4839; 0.8885 0.5668 0.4688; 0.4170 0.5064 0.4147; 0.5548 0.0401 0.4097; 0.0896 0.1591 0.4083; 0.8707 0.4875 0.3623; 0.0178 0.8327 0.3549; 0.4854 0.7717 0.3307; 0.3188 0.2850 0.3048", "Zr": "0.2711 0.5457 0.6517; 0.2828 0.9791 0.6502; 0.7296 0.2516 0.5907; 0.7348 0.7820 0.5615; 0.2631 0.5130 0.5055; 0.2594 0.0385 0.4885; 0.7791 0.3110 0.4338; 0.7267 0.7557 0.4101; 0.2924 0.0333 0.3437; 0.2432 0.5364 0.3388"}}, "notes_on_the_results": {"doubts": ["By formal charges, the crystal's polarisation and any moved ions leave over 11 μC/cm² on each face. So its energy and stress include those of the field and the changed polarisation throughout it, and aren't its faces' own.", "No barrier towards the lower film was calculated, so this one may only rest on a shoulder on the way there."]}, "run_times": ["a crystal's r²SCAN+rVV10 relaxation in VASP, with steps from PET-MAD, 10 runs (12 to 24 atoms): 274 to 1,537 s each on 16 vCPUs (AMD EPYC, Intel Xeon).", "a search of the faces with the learned potential PET-MAD, 2 runs (30 atoms): 199 to 323 s each on 16 vCPUs (Intel Xeon).", "a film's r²SCAN+rVV10 relaxation in VASP, with steps from PET-MAD, 10 runs (30 atoms): 268 to 2,224 s each on 16 vCPUs (AMD EPYC, Intel Xeon).", "relaxations with the learned potential PET-MAD, 4 runs (30 atoms): 36 to 79 s each on 8 vCPUs (AMD EPYC, Intel Xeon).", "a film's single points in VASP, in r²SCAN+rVV10, r²SCAN, PBEsol and the LDA, with Bader's charges by critic2 (30 atoms): 372 s on 16 vCPUs (AMD EPYC).", "a film's one-shot HSE06 single point in VASP, after one in r²SCAN+rVV10 (30 atoms): 303 s on 16 vCPUs (AMD EPYC).", "a film's HSE06 single point in VASP, after one in r²SCAN+rVV10 (30 atoms): 1,088 s on 32 vCPUs (Intel Xeon).", "a crystal's single points in VASP, in r²SCAN+rVV10, r²SCAN, PBEsol and the LDA, with Bader's charges by critic2 (12 atoms): 180 s on 8 vCPUs (AMD EPYC).", "a crystal's one-shot HSE06 single point in VASP, after one in r²SCAN+rVV10, 3 runs (12 atoms): 143 to 197 s each on 8 vCPUs (AMD EPYC, Intel Xeon).", "a crystal's HSE06 single point in VASP, after one in r²SCAN+rVV10, 3 runs (12 atoms): 1,148 to 1,358 s each on 32 vCPUs (AMD EPYC).", "a crystal's single points in VASP, in r²SCAN+rVV10, r²SCAN, PBEsol and the LDA, with Bader's charges by critic2, 2 runs (12 atoms): 179 to 240 s each on 16 vCPUs (AMD EPYC).", "a crystal's r²SCAN+rVV10 relaxation in VASP, with steps from PET-MAD, 2 runs (12 atoms): 330 to 446 s each on 8 vCPUs (Intel Xeon)."]}